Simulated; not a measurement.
{"formula": "C8H10MnN4O6", "space_group": "P2_1/c", "property": "electric field gradients and quadrupole couplings", "method": {"name": "r²SCAN+rVV10", "program": "dft", "known_error": "In our tests on 74 crystals, none a known magnet or with a U, 83 quadrupole couplings lay typically 10% from the measured ones, but small ones can be far off, and in four salts with nearly degenerate d orbitals Fe's Mössbauer splittings were mostly 1.6 to 3 times too large."}, "notes": ["The gradients are for atoms at rest. Vzz is the tensor's principal value of largest size. A coupling is the size of eQVzz/h, for the isotope's tabulated quadrupole moment Q (Stone, IAEA, INDC(NDS)-0833, 2021). A site's number counts its element's sites in the structure's order.", "The gradients are those of the magnetic state, whose order, uneven filling of the orbitals or slight distortion can give a site a gradient or an asymmetry that the structure's symmetry forbids. Where it makes a site's atoms differ, the largest is given. An NQR line leaves out the hyperfine field of that order, which would split it.", "Our tests had no ²H, and no ¹⁴N in a molecule. Where water or a CH₃, NH₃ or NH₄ group turns, a measured coupling is an average, and can be far smaller.", "The remaining notes are on the crystal's structure and ground state.", "Without a U, the gap in r²SCAN+rVV10 of a compound with moments on an open d shell can be several times too narrow.", "r²SCAN+rVV10 can choose the wrong magnetic order, or give one to a crystal that really has none."], "caution": "Some of these results are doubtful; see the notes after them.", "values": {"sites": {"Mn": {"Vzz_1e21_V_per_m2": 3.18, "asymmetry": 0.58, "Vzz_axis": "at 54° to its shortest bond (to O)", "isotope": "55Mn", "quadrupole_coupling_size_MHz": 25.4, "highest_NQR_line_MHz": 7.19}, "C1": {"Vzz_1e21_V_per_m2": -1.61, "asymmetry": 0.55}, "C2": {"Vzz_1e21_V_per_m2": 1.84, "asymmetry": 0.48}, "C3": {"Vzz_1e21_V_per_m2": 3.45, "asymmetry": 0.32}, "C4": {"Vzz_1e21_V_per_m2": -2.59, "asymmetry": 0.24}, "O1": {"Vzz_1e21_V_per_m2": 10.7, "asymmetry": 0.95, "isotope": "17O", "quadrupole_coupling_size_MHz": 6.59, "highest_NQR_line_MHz": 1.76}, "O2": {"Vzz_1e21_V_per_m2": -12.2, "asymmetry": 0.82, "isotope": "17O", "quadrupole_coupling_size_MHz": 7.53, "highest_NQR_line_MHz": 2.05}, "O3": {"Vzz_1e21_V_per_m2": -12.8, "asymmetry": 0.6, "isotope": "17O", "quadrupole_coupling_size_MHz": 7.94, "highest_NQR_line_MHz": 2.25}, "N1": {"Vzz_1e21_V_per_m2": 7.37, "asymmetry": 0.88, "isotope": "14N", "quadrupole_coupling_size_MHz": 3.64, "highest_NQR_line_MHz": 3.53}, "N2": {"Vzz_1e21_V_per_m2": 5.65, "asymmetry": 0.79, "isotope": "14N", "quadrupole_coupling_size_MHz": 2.79, "highest_NQR_line_MHz": 2.65}, "H1": {"Vzz_1e21_V_per_m2": 2.91, "asymmetry": 0.05, "isotope": "2H", "quadrupole_coupling_size_MHz": 0.201, "highest_NQR_line_MHz": 0.154}, "H2": {"Vzz_1e21_V_per_m2": 3.17, "asymmetry": 0.12, "isotope": "2H", "quadrupole_coupling_size_MHz": 0.219, "highest_NQR_line_MHz": 0.171}, "H3": {"Vzz_1e21_V_per_m2": 2.93, "asymmetry": 0.08, "isotope": "2H", "quadrupole_coupling_size_MHz": 0.203, "highest_NQR_line_MHz": 0.156}, "H4": {"Vzz_1e21_V_per_m2": 2.99, "asymmetry": 0.15, "isotope": "2H", "quadrupole_coupling_size_MHz": 0.206, "highest_NQR_line_MHz": 0.162}, "H5": {"Vzz_1e21_V_per_m2": 3.04, "asymmetry": 0.12, "isotope": "2H", "quadrupole_coupling_size_MHz": 0.21, "highest_NQR_line_MHz": 0.164}}}, "structure": {"cell": {"a": 5.046, "b": 11.635, "c": 9.096, "beta": 98.35}, "sites": [["Mn", "2a", 0, 0, 0], ["C", "4e", 0.0169, 0.2482, 0.9105], ["C", "4e", 0.0582, 0.6357, 0.0871], ["C", "4e", 0.2166, 0.1904, 0.8311], ["C", "4e", 0.2404, 0.6319, 0.988], ["O", "4e", 0.2424, 0.0822, 0.8513], ["O", "4e", 0.3096, 0.0255, 0.1899], ["O", "4e", 0.3488, 0.2508, 0.2527], ["N", "4e", 0.1134, 0.6857, 0.4985], ["N", "4e", 0.2669, 0.7395, 0.9384], ["H", "4e", -0.0084, 0.5652, 0.1492], ["H", "4e", 0.3381, 0.1062, 0.221], ["H", "4e", 0.3484, 0.5624, 0.9456], ["H", "4e", 0.3882, 0.7386, 0.362], ["H", "4e", 0.4834, 0.5124, 0.6844]], "relaxed_in": "r²SCAN+rVV10", "starting_structure": "a measured one from the Crystallography Open Database"}, "ground_state": {"method": "r²SCAN+rVV10", "program": "dft", "energy_above_hull_meV_per_atom": 177, "magnetic_order": "antiferromagnetic", "kind_of_order_is_decided_in_this_method": false}, "notes_on_the_results": {"notes": ["By Löwdin's projections, Mn's d orbitals hold 5.22 electrons, and dxy + dx²−y² − (dxz + dyz)/2 − dz² is +0.03, with z along the axis of Vzz. These counts move charge from anions to cations, so they compare only between sites with like neighbours, and to about 0.03 electron. A positive imbalance makes Vzz more positive, but uneven p orbitals, which aren't counted, often outweigh it.", "Where the asymmetry is near 1, Vzz's sign and axis say little.", "The remaining notes are on the crystal's structure and ground state.", "Its volume ends 7% smaller than in the measured structure from which it began. The calculation leaves out thermal and zero-point expansion.", "The magnetic order is undecided, since the lowest states are too close to rank with confidence.", "The gap depends on the order: in r²SCAN+rVV10 and on the same k-points, another state, with a net moment of 5.0 μB per formula unit, has a gap that is 0.07 eV narrower."]}, "run_times": {"this_property": ["r²SCAN+rVV10 single point with electric field gradients (58 atoms, 84 k-points, spin-polarised): 79 s on 16 vCPUs (AMD EPYC).", "r²SCAN+rVV10 single point (58 atoms, 84 k-points, spin-polarised): 91 s on 16 vCPUs (AMD EPYC).", "Together these used 45 vCPU-minutes."]}}